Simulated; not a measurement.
{"formula": "SrLa5F17", "space_group": "P1", "property": "Seebeck coefficient against doping and temperature", "of": {"carriers": "holes"}, "method": {"name": "Boltzmann equation at a constant relaxation time, on r²SCAN's bands with spin–orbit coupling", "program": "The DFT code and BoltzTraP2 26.3.1", "known_error": "In our only tests with gaps over 1 eV in r²SCAN, on three oxides and TiCoSb, whose gaps reach 2.2 eV, it fell short of all 14 measured coefficients, typically by a third."}, "notes": ["BoltzTraP2 interpolated the bands from 159 k-points that symmetry leaves distinct, and misses further points near the edges by about 1 meV.", "Each mass is that of one parabolic band with as many holes and the same conductivity or Seebeck coefficient.", "The values without an axis are for grains of all orientations side by side. In so low a symmetry the axes are the conductivity's principal ones, which are found anew at each doping and temperature.", "While one sign of carrier conducts, the coefficient depends on how the relaxation time changes with energy, and not on its length. The second set of values has scattering in proportion to the density of states, which in doped crystals missed measurements by more, nearly always falling short, and sometimes had the wrong sign.", "Doping only moves the Fermi level in the static crystal's bands, which is crude at 10²¹ per cm³. Phonon drag and polarons are left out, and whether the crystal can be so doped or so heated isn't calculated.", "The remaining notes are on the crystal's structure and ground state.", "The gap of a halide in r²SCAN is typically 25 to 35% too narrow, by our tests."], "caution": "Some of these results are doubtful; see the notes after them.", "structure": {"cell": {"a": 7.118, "b": 7.215, "c": 7.342, "alpha": 89.28, "beta": 89.6, "gamma": 60.61}, "sites": [["Sr", "1a", 0.0011, 0.009, -0.0025], ["La", "1a", 0.3438, 0.3278, 0.0323], ["La", "1a", 0.3442, 0.0101, 0.5267], ["La", "1a", 0.6478, 0.3584, 0.5311], ["La", "1a", 0.6794, 0.6729, 0.0323], ["La", "1a", 0.9943, 0.6639, 0.5312], ["F", "1a", 0.0257, 1.0074, 0.6452], ["F", "1a", 0.0276, 0.6378, 0.2016], ["F", "1a", 0.2601, 1.0301, 0.2131], ["F", "1a", 0.299, 0.3774, 0.6947], ["F", "1a", 0.3167, 0.6861, 0.4738], ["F", "1a", 0.3693, 0.3096, 0.3607], ["F", "1a", 0.3497, 0.6587, 0.9999], ["F", "1a", 0.383, 0.0038, 0.8597], ["F", "1a", 0.6571, 0.646, 0.6958], ["F", "1a", 0.6643, 0.0032, 0.1074], ["F", "1a", 0.7062, 0.3468, 0.2072], ["F", "1a", 0.6618, 0.2883, 0.8516], ["F", "1a", 0.6568, 0.7094, 0.3614], ["F", "1a", 0.6809, 0.009, 0.5483], ["F", "1a", 0.9437, 0.7316, 0.8485], ["F", "1a", 0.9955, 0.3384, 0.4886], ["F", "1a", 1.0035, 0.3519, -0.0401]], "relaxed_in": "r²SCAN", "starting_structure": "a calculated one from the Materials Project"}, "values": {"net_doping_per_cm3": [1e+18, 1e+19, 1e+20, 1e+21], "seebeck_coefficient_microvolt_per_K": {"300 K": [677, 480, 287, 125], "600 K": [788, 590, 393, 202], "900 K": [843, 645, 447, 252]}, "seebeck_coefficient_with_scattering_by_density_of_states_microvolt_per_K": {"300 K": [588, 390, 197, 33], "600 K": [707, 509, 312, 121], "900 K": [772, 574, 376, 180]}, "seebeck_coefficient_by_axis_microvolt_per_K": {"best conducting": {"300 K": [675, 477, 284, 122], "600 K": [784, 586, 388, 197], "900 K": [838, 640, 441, 246]}, "second": {"300 K": [700, 502, 310, 150], "600 K": [807, 609, 411, 219], "900 K": [857, 658, 460, 264]}, "third": {"300 K": [669, 472, 278, 117], "600 K": [793, 595, 398, 210], "900 K": [861, 662, 465, 271]}}, "conductivity_over_relaxation_time_1e18_per_ohm_m_s": {"300 K": [0.0067, 0.067, 0.64, 4.5], "600 K": [0.0029, 0.029, 0.29, 2.5], "900 K": [0.0017, 0.017, 0.17, 1.5]}, "conductivity_over_relaxation_time_by_axis_1e18_per_ohm_m_s": {"best conducting": {"300 K": [0.016, 0.15, 1.5, 10], "600 K": [0.0066, 0.065, 0.64, 5.5], "900 K": [0.0037, 0.037, 0.37, 3.4]}, "second": {"300 K": [0.0026, 0.026, 0.25, 2.0], "600 K": [0.0014, 0.014, 0.13, 1.2], "900 K": [0.00085, 0.0085, 0.085, 0.79]}, "third": {"300 K": [0.002, 0.02, 0.19, 1.3], "600 K": [0.00085, 0.0085, 0.084, 0.72], "900 K": [0.00052, 0.0052, 0.052, 0.48]}}, "fermi_level_below_the_valence_band_top_eV": {"300 K": [-0.14, -0.08, -0.02, 0.05], "600 K": [-0.37, -0.25, -0.13, -0.01], "900 K": [-0.62, -0.45, -0.27, -0.08]}, "conductivity_mass_in_electron_masses": {"300 K": [4.2, 4.2, 4.4, 6.3], "600 K": [9.6, 9.7, 9.8, 11], "900 K": [17, 17, 17, 18]}, "seebeck_mass_in_electron_masses": {"300 K": [4.2, 4.2, 4.3, 4.8], "600 K": [4.9, 4.9, 4.9, 4.9], "900 K": [5.0, 5.0, 5.0, 4.9]}, "highest_power_factor_over_relaxation_time_1e10_W_per_m_K2_s": {"300 K": 7.5, "600 K": 10, "900 K": 9.8}, "doping_at_that_power_factor_per_cm3": {"300 K": 5e+20, "600 K": 1e+21, "900 K": 1e+21}, "seebeck_coefficient_at_that_power_factor_microvolt_per_K": {"300 K": 163, "600 K": 202, "900 K": 252}, "gap_of_these_bands_eV": 6.89}, "ground_state": {"method": "r²SCAN", "program": "dft", "energy_above_hull_meV_per_atom": 28, "magnetic_order": "none"}, "notes_on_the_results": {"notes": ["The bands have a gap of 6.89 eV, against a gap of 6.97 eV without spin–orbit coupling. r²SCAN puts empty f bands too low and filled ones too high, so these results would be unreliable if the narrow f bands of La lay near a band edge, which this calculation doesn't tell.", "Within 0.3 eV of their top, the valence bands have maxima at Γ (one valley), at Γ (one valley, 0.08 eV lower), at the zone-boundary point k = (0, 0.5, 0) (one valley, in one spin–orbit branch, 0.10 eV lower), at Γ (one valley, 0.16 eV lower) and further off at other points. Here k is in the reciprocal axes of the conventional cell. Valleys with a barrier of under 15 meV between them count as one. Where the coupling parts the spins, a valley that is named for a point may lie beside it.", "The highest power factor is sought among the dopings of 10¹⁷ to 10²¹ per cm³ that give the coefficient the carriers' own sign, and leave the Fermi level within 0.5 eV of the gap. At 600 and 900 K it is still rising at one of those limits.", "The remaining notes are on the crystal's structure and ground state.", "The crystal's relaxation moved far from the starting structure."]}, "run_times": {"this_property": ["r²SCAN+SOC single point with band energies, 2 runs (23 atoms, 48 k-points): 1.7 min (bands at 134 k-points) and 2.9 min (bands at 61 k-points) on 16 vCPUs.", "BoltzTraP2, band interpolation and Boltzmann transport (23 atoms, 100 bands, 159 irreducible k-points): 18 s on 4 vCPUs (AMD EPYC).", "BoltzTraP2, band interpolation and search for valleys (23 atoms, 100 bands, 159 irreducible k-points): 4 s on 4 vCPUs (AMD EPYC).", "Together these used 75 vCPU-minutes."]}}